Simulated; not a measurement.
{"formula": "Ba2Zn5Ga3", "space_group": "P-4m2", "property": "orbital make-up of the electronic states", "method": {"name": "r²SCAN, with Löwdin's projections of the states", "program": "our DFT code", "known_error": "In our tests on 61 crystals, our DFT code and VASP agreed within 0.05 eV on a centre and 1 point on a share nine times in ten, but another choice of orbitals often changes a share by 10 to 60% of itself, and typically moves a centre by 0.1 eV, or by 0.3 for an early metal's d and 0.7 for a metal's p."}, "notes": ["Our DFT code projects the states on free atoms' orbitals, made orthogonal by Löwdin's method, and our own script averages over energy, so counts and shares are approximate.", "A shell's centre is the mean energy of the middle 80% of its filled states, over all its element's atoms, and its marks are the means around their 10% and 90% points. Its count includes its share of the bonds, so a formally empty shell has one too.", "In our tests against measurement (in arXiv:1505.05245 and arXiv:2007.11150), r²SCAN put the d states of Zn and Cd 1.6 to 3.2 eV too high.", "Energies are from the Fermi level, and states are counted down to −17 eV. A shell may have gaps between its marks, so its centre is a mean and needn't be a level. Weight in a distant band can pull a mark far out, and the centre too.", "Densities of states are of both spins, and are converged to about 5%, except beside narrow peaks and in dips. Those at the Fermi level are averaged over about 0.1 eV, so beside a steep edge they take in its tail.", "The rest of the states lies in shells that aren't named, such as most elements' outer s, or in no orbital, as between the atoms. Most metals' empty p shells aren't projected on, so their neighbours' counts and shares take in part of that weight.", "The empty d shell of Ba is projected on for the shares, and not for the counts.", "The d shell of Ba is wide enough to take in part of the neighbours' states, so its weight at the Fermi level can be too high.", "These states are calculated without spin–orbit coupling, which would split Ba 5p."], "structure": {"cell": {"a": 4.501, "c": 10.814}, "sites": [["Ba", "2g", 0, 0.5, 0.2484], ["Zn", "1a", 0, 0, 0], ["Zn", "1b", 0.5, 0.5, 0], ["Zn", "1c", 0.5, 0.5, 0.5], ["Zn", "2g", 0, 0.5, 0.8806], ["Ga", "1d", 0, 0, 0.5], ["Ga", "2g", 0, 0.5, 0.6324]], "relaxed_in": "r²SCAN", "starting_structure": "a calculated one from the Alexandria database"}, "values": {"filled_shells": {"Ba 5p": {"electrons_per_atom": 6.0, "centre_eV": -13.41, "lower_mark_eV": -13.6, "upper_mark_eV": -12.6}, "Zn 3d": {"electrons_per_atom": 10.0, "centre_eV": -7.31, "lower_mark_eV": -7.7, "upper_mark_eV": -6.9}, "Ga 4s": {"electrons_per_atom": 1.3, "centre_eV": -6.11, "lower_mark_eV": -8.8, "upper_mark_eV": -2.3}, "Ga 4p": {"electrons_per_atom": 2.7, "centre_eV": -2.62, "lower_mark_eV": -7.9, "upper_mark_eV": -0.5}}, "states_at_the_fermi_level_per_eV_per_atom": 0.54, "mean_states_per_eV_per_atom_in_ranges_from_the_fermi_level": {"−1.5 to 0 eV": 0.45, "−0.3 to 0 eV": 0.6, "0 to 0.3 eV": 0.47, "0 to 1.5 eV": 0.33}, "shares_at_the_fermi_level_percent": {"Ba 5d": 36, "Ga 4p": 26, "Ga 4s": 3, "Zn 3d": 1, "the rest": 35}, "states_at_the_fermi_level_per_eV_per_atom_of_its_element": {"Ba 5d": 0.96, "Zn 3d": 0.009, "Ga 4s": 0.053, "Ga 4p": 0.46}}, "ground_state": {"method": "r²SCAN", "program": "our DFT code", "energy_above_hull_meV_per_atom": 59, "magnetic_order": "none"}, "notes_on_the_results": {"notes": ["Within 1.5 eV of the Fermi level the density of states, per eV and atom and averaged over about 0.1 eV, is highest (0.61) at −0.20 eV. It stays above half of that from −2.38 to +0.88 eV, which reaches beyond those 1.5 eV. Within 1.5 eV of the Fermi level it is lowest (0.15) at the upper end of that range."]}, "run_times": {"this_property": ["Our DFT code, r²SCAN single point with density of states, 2 runs (10 atoms, 256 k-points, 1,350-point k-mesh for the density of states): 33 to 35 s each on 16 vCPUs (AMD EPYC).", "Of these, the runs added for the analysis of the shells (methods run: r²SCAN) used 8.8 vCPU-minutes.", "Of these, the runs added for the analysis of the Fermi level (methods run: r²SCAN) used 9.3 vCPU-minutes.", "A calculation may also rest on runs that weren't added for it."]}}